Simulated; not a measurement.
{"formula": "C7H11N3O5", "space_group": "P2_1", "property": "Bader charges", "method": {"name": "r²SCAN+rVV10, with Bader's analysis of the density", "program": "our DFT code", "known_error": "In our tests on over 100 crystals, our DFT code's and VASP's mean charges of an element differed by 0.01 e in the median, and by about 0.3 e at most, in perchlorates, where our DFT code's match a calculation with all the electrons."}, "notes": ["Sites are numbered by element in the order of the structure's list, and are given only where an element's atoms differ by 0.05 e or more.", "A Bader charge is not an oxidation state: in a salt it's usually smaller, and in an alloy it also counts how the atoms share the space.", "Our own script averages the atoms' charges, and gives any maximum of the density on a bond between two like atoms of a non-metal or metalloid to those atoms.", "The remaining notes are on the crystal's structure and ground state.", "In a crystal of molecules, the gap in r²SCAN+rVV10 was typically 35 to 45% narrower than by G₀W₀ in our tests."], "values": {"mean_charges_e": {"C": 0.91, "H": 0.25, "O": -1.2, "N": -1.02}, "charges_of_unlike_sites_e": {"C1": 0.0, "C2": 0.89, "C3": 0.54, "C4": 0.46, "C5": 0.52, "C6": 1.97, "C7": 1.98, "H1": 0.04, "H2": 0.05, "H3": 0.06, "H4": 0.05, "H5": 0.04, "H6": 0.07, "H7": 0.55, "H8": 0.65, "H9": 0.04, "H10": 0.62, "H11": 0.55, "O1": -1.11, "O2": -1.21, "O3": -1.18, "O4": -1.28, "O5": -1.25, "N1": -0.86, "N2": -0.88, "N3": -1.33}, "mean_basin_volumes_Å3": {"C": 5.9, "H": 4.8, "O": 16.4, "N": 13.0}}, "structure": {"cell": {"a": 8.346, "b": 5.126, "c": 10.142, "beta": 96.47}, "sites": [["C", "2a", 0.0007, 0, 0.1679], ["C", "2a", 0.0806, 0.87, 0.2922], ["C", "2a", 0.1563, 0.6219, 0.8003], ["C", "2a", 0.1699, 0.2766, 0.6317], ["C", "2a", 0.2647, 0.4151, 0.7478], ["C", "2a", 0.3337, 0.66, 0.3774], ["C", "2a", 0.3595, 0.4051, 0.1982], ["H", "2a", 0.024, 0.3537, 0.9103], ["H", "2a", 0.0793, 0.1499, 0.134], ["H", "2a", 0.1081, 1.0134, 0.3722], ["H", "2a", 0.1291, 0.7674, 0.7218], ["H", "2a", 0.1461, 0.4158, 0.5496], ["H", "2a", 0.2377, 0.1116, 0.5986], ["H", "2a", 0.2287, 0.6601, 0.0707], ["H", "2a", 0.2716, 0.9191, 0.8907], ["H", "2a", 0.3689, 0.5104, 0.712], ["H", "2a", 0.3649, 0.3126, 0.9282], ["H", "2a", 0.4985, 0.3479, 0.3893], ["O", "2a", 0.0203, 0.1712, 0.6641], ["O", "2a", 0.2324, 0.747, 0.9153], ["O", "2a", 0.3197, 0.2277, 0.8464], ["O", "2a", 0.3471, 0.7499, 0.4904], ["O", "2a", 0.4105, 0.2443, 0.1246], ["N", "2a", 0.2326, 0.754, 0.2716], ["N", "2a", 0.2367, 0.5787, 0.1653], ["N", "2a", 0.411, 0.4492, 0.3313]], "relaxed_in": "r²SCAN+rVV10", "starting_structure": "a measured one from the Crystallography Open Database"}, "ground_state": {"method": "r²SCAN+rVV10", "program": "our DFT code", "energy_above_hull_meV_per_atom": 220, "magnetic_order": "none"}, "notes_on_the_results": {"notes": ["The remaining notes are on the crystal's structure and ground state.", "Its volume ends 5% smaller than in the measured structure from which it began. The calculation leaves out thermal and zero-point expansion."]}, "run_times": {"this_property": ["Our DFT code, r²SCAN+rVV10 single point with Bader charges (52 atoms, 96 k-points): 39 s on 16 vCPUs (Intel Xeon)."]}}